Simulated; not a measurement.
{"property": "adsorption energy", "adsorbate": "C4F8", "adsorbate_name": "octafluorocyclobutane", "adsorbate_formula": "C4F8", "surface": "bare Mo(110)", "series": ["Adsorption of the fluorocarbons on bare Mo(110), changing the carbon frame", "Adsorption of C4F8 on the close-packed faces of bare metals, changing the metal", "Adsorption of C4F8 on the metals, nitrides and oxides that meet in selective deposition, changing the surface"], "definition": "The energy of the slab with one adsorbate, less those of the relaxed clean slab and the free adsorbate, so that a negative one means binding. It has no zero-point, thermal or spin–orbit term.", "method": "Plane-wave PAW DFT, with a dipole correction and Gaussian smearing of 0.2 eV, extrapolated to none. r²SCAN+rVV10 relaxed the slabs at a cutoff of 570 eV with a Γ-centred 3×3 mesh. rev-vdW-DF2 and vdW-DF2 each relaxed the lowest structure and its references again, with no search of its own (so a looser form may be lower in it) and with the slab scaled to its own lattice, at 510 eV (570 for vdW-DF2). The free adsorbate is in a box, at Γ with 0.01 eV of smearing, relaxed from a conformer that the learned potential OrbMol chose. The DFT code's cutoffs are the middle of a smooth edge, and its single points have its search for lower electronic states. The slab's runs have no spin.", "slab": "The slab was cut from the bulk crystal, with 4 atomic layers. The lowest 2 are held at the bulk's places. Its cell has 64 Mo, and one adsorbate on one side, which is 0.89 per nm².", "search": "The learned potential PET-MAD with D3 and another learned potential proposed poses from 240 starts and 48 further moves. DFT took a few steps in 10 trials, and went on to relax 4. The search was for the whole molecule, and didn't look for its reactions, whose products may lie much lower. Starts were put in contact, so a barrier may lie between the gas and a structure here.", "known_errors": "Against 16 measured energies of NH₃ and small organic molecules on Cu, Ag, Au and Pt, r²SCAN+rVV10 failed our check. It missed them by 0.22 eV on average (31% of their mean), always binding too strongly, and changes between like cases by 0.22 eV (42%). The other methods' errors in the energies were 11% in rev-vdW-DF2, 34% in vdW-DF2 and 55% in RPBE (4 cases). None of those adsorbates had F. Against the RPA on its own structures, on Cu, Ru, Mo and TiN, r²SCAN+rVV10 bound molecules more strongly by 0.42 eV on average (44%, in 38 cases), and atoms and radicals by 0.45 eV (12%, in 17). rev-vdW-DF2 did so by 21% and 13%. In 70 random cases, two searches that were at least as thorough as this one differed by over 0.05 eV in five (by up to 1.2 eV, or about 50%), and in a sixth only one of them found a minimum with the molecule whole. So a lower structure is missed in a few per cent or more. In 25 cases, 1.3 to 2 times the area moved the energy by 0.02 eV on average (1%), and 0.19 at most. On ten metallic faces two more held layers moved CO's and O's energies by 0.06 eV on average (2%), and by 0.13 at most.", "adsorption_energy_eV": {"r²SCAN+rVV10": -0.41, "rev-vdW-DF2": -0.28, "vdW-DF2": -0.32}, "agreement": "The 3 functionals agree on the sign. They span 0.13 eV, or 32% of r²SCAN+rVV10's value.", "in_r²SCAN+rVV10": {"geometry": {"about": "A bond here is a distance within 0.4 Å of the sum of two covalent radii, or 0.3 Å with H.", "binding": "No atom of it is within bonding distance of the surface, and it has no ordinary hydrogen bond.", "pair_that_comes_nearest_to_a_bond_ang": {"adsorbate F to surface Mo": 3.12}, "height_of_its_lowest_F_over_the_outermost_Mo_ang": 3.12, "its_most_changed_bonds_free_and_adsorbed_ang": {"C–F": [[1.331, 1.344], [1.331, 1.344], [1.34, 1.33], [1.34, 1.33]]}, "largest_move_in_the_slab_but_for_H_ang": {"Mo": 0.01}, "shortest_distance_to_its_periodic_images_ang": 7.95}, "parts_of_the_energy_eV": {"straining_the_slab": 0.0, "straining_the_adsorbate": 0.01, "joining_the_two_in_those_shapes": -0.42}, "rVV10's_term_within_the_whole_eV": -0.35, "bader_charges_e": {"net_on_the_adsorbate's_atoms": -0.12}, "dipole_of_the_free_adsorbate_debye": 0.0, "work_function_clean_and_covered_eV": [4.74, 4.47], "d_band_centre_of_the_clean_site_from_the_fermi_level_eV": {"Mo": -0.22}, "structure": {"about": "In Å, from the slab's nearest atom, with z along the outward normal.", "cell_ang": [[10.891, 0.0, 0.0], [-3.63, 10.268, 0.0], [0.0, 0.0, 28.0]], "adsorbate": ["F 2.30 0.32 5.57", "C 1.79 0.68 4.39", "F 2.53 0.17 3.40", "C 1.52 2.23 4.30", "F 2.00 2.95 5.30", "F 1.90 2.76 3.12", "C -0.03 1.95 4.37", "F -0.74 2.45 3.35", "F -0.57 2.32 5.53", "C 0.25 0.41 4.29", "F -0.26 -0.31 5.29", "F -0.12 -0.14 3.12"], "nearest_atoms_of_the_slab": ["Mo 0.00 0.00 0.00", "Mo 1.82 2.57 0.00", "Mo -0.91 2.57 0.00", "Mo 2.73 0.00 0.00", "Mo 0.91 5.14 0.00", "Mo -2.73 0.00 0.00", "Mo 0.91 -2.57 0.00", "Mo 4.55 2.57 0.00", "Mo 3.63 5.14 0.00", "Mo -1.81 -2.57 0.00"]}}, "as_the_other_functionals_relaxed_it": {"rev-vdW-DF2": {"lattice_longer_by_percent": 0.1, "distance_from_its_F_to_Mo_ang": 3.32}, "vdW-DF2": {"lattice_longer_by_percent": 2.7, "distance_from_its_F_to_Mo_ang": 3.42}}, "orbital_levels_from_the_vacuum_eV": {"about": "An empty level within 1.2 eV of the vacuum is left out.", "r²SCAN+rVV10": {"free_adsorbate": {"highest_filled": -8.22, "lowest_empty": -1.9}}}, "runs_below": "They are those on the slab with its adsorbate, and any that ran out of memory. The references' had like inputs, and are left out with their warnings. The first steps were stopped after six on purpose, which the DFT code can call a failure.", "run_times": ["relaxations with a learned potential, and not DFT (76 atoms): 15 s on one shared H100.", "search for poses with the learned potential PET-MAD-S 1.6.0 and D3 (76 atoms): 934 s on 16 vCPUs (AMD EPYC).", "r²SCAN+rVV10 first steps from several poses in the DFT code, 3 runs (76 atoms): 1,190 to 2,469 s each on 8 vCPUs (AMD EPYC).", "r²SCAN+rVV10 relaxation, 4 runs (76 atoms): 196 to 1,829 s each on 8 vCPUs (AMD EPYC).", "run in the DFT code that needed more memory, 2 runs: 310 to 595 s each on 8 vCPUs (AMD EPYC).", "r²SCAN+rVV10 single point (76 atoms): 377 s on 16 vCPUs (AMD EPYC).", "r²SCAN+rVV10 single point, 2 runs (76 atoms): 467 to 507 s each on 8 vCPUs (AMD EPYC).", "rev-vdW-DF2 relaxation (76 atoms): 916 s on 8 vCPUs (AMD EPYC).", "rev-vdW-DF2 single point (76 atoms): 132 s on 8 vCPUs (AMD EPYC).", "vdW-DF2 relaxation (76 atoms): 1,159 s on 8 vCPUs (AMD EPYC).", "vdW-DF2 single point (76 atoms): 87 s on 16 vCPUs (AMD EPYC)."]}